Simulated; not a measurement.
{"formula": "KF", "space_group": "Fm-3m", "property": "sound speeds, the Debye temperature, and rough estimates of the thermal conductivity", "method": {"name": "Christoffel's equation for sound, starting from the crystal as relaxed in SCAN", "program": "VASP 6.6.1", "run_in": "SCAN", "by_quantity": ["Debye temperature, longitudinal speed of sound, transverse speed of sound: SCAN, from the elastic constants"], "in_general": "The elastic constants, from strained cells in the ground state's own method, give the speeds and the Debye temperature. Cahill's model gives the conductivity of a glass, and Slack's formula a rough one for the crystal, with no scattering calculated and the anharmonicity guessed from Poisson's ratio. In our test on 51 measured crystals, with r²SCAN's elastic constants, Slack's was typically off by a factor of 2.6, either way. The ground state's own program gives the stresses. Our own scripts fit the elastic constants to them, and apply the published formulas."}, "structure": {"cell": {"a": 5.285}, "sites": [["K", "4a", 0, 0, 0], ["F", "4b", 0.5, 0.5, 0.5]], "relaxed_in": "SCAN", "starting_structure": "a measured one from the Crystallography Open Database"}, "values": {"longitudinal_sound_speed_of_a_polycrystal_in_km/s": 4.85, "shear_sound_speed_of_a_polycrystal_in_km/s": 2.64, "Debye_mean_of_the_sound_speeds_in_km/s": 2.87, "highest_sound_speed_in_any_direction_in_km/s": 5.61, "lowest_sound_speed_in_any_direction_in_km/s": 2.12, "acoustic_impedance_of_a_polycrystal_in_MRayl": 12.7, "Debye_temperature_from_the_elastic_constants_in_K": 323, "least_lattice_thermal_conductivity_at_300_K_by_Cahill's_model_in_W/(m_K)": 0.74, "lattice_thermal_conductivity_at_300_K_by_Slack's_formula_in_W/(m_K)": 5.8}, "notes_on_the_results": {"notes": ["Sound, from the elastic constants by VASP's SCAN: in a polycrystal 4.85 km/s lengthwise and 2.64 in shear, from a bulk modulus of 37.3 GPa, a shear modulus of 18.2 GPa and a density of 2.61 g/cm³. Its acoustic impedance is 12.7 MRayl.", "The three waves' speeds in km/s are 5.61, 2.12 and 2.12 along a. Over all directions they range from 2.12 to 5.61.", "Debye temperature: 323 K, from a mean speed of 2.87 km/s, which is over the single crystal's directions and weights the slowest waves most.", "Cahill's model gives 0.74 W/(m K) at 300 K for the conductivity that its lattice would have as a glass, which is roughly the least that it could have.", "Slack's formula gives 5.8 W/(m K) at 300 K, for 2 atoms in the primitive cell and a Grüneisen parameter of 1.71, which is only guessed from Poisson's ratio, 0.29. No scattering of phonons was calculated."]}, "run_times": {"this_calculation": ["The learned potential PET-OMat, finite-difference Hessian to precondition DFT's relaxation, 2 runs (2 atoms): 1 s each on 4 vCPUs (AMD EPYC).", "VASP, SCAN relaxation in a fixed cell for the elastic constants, 2 runs (2 atoms, 8×8×8 k-mesh, 1 step): 25 to 28 s each on 4 vCPUs (AMD EPYC).", "Together these used 3.7 vCPU-minutes."]}}